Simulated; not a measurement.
{"formula": "SrMg2GaSi", "space_group": "I4mm", "property": "optical response and colour of a metal", "method": {"name": "r²SCAN", "program": "dft", "known_error": "In our tests on 21 metals, its reflectance near 633 nm missed the measured one by 4 percentage points in the median, but by 19 to 28 in copper, TiN and AuAl₂, and in an earlier test by 38 in VN."}, "notes": ["The spectrum is that of independent particles, without local fields or spin–orbit coupling. The free electrons' damping isn't calculated, but taken as 0.1 eV. The transitions between bands are smeared by 0.1 eV, and their lifetimes, which would smooth peaks and dips, are left out.", "A reflectance is a flat surface's at normal incidence, and the colour is that of its mirror reflection in daylight. They and ε are means over polarisations. The film is free-standing and has that mean ε, and the sunlight is AM1.5G. The sphere is far smaller than the wavelength, and a value for a range is a mean over photon energy. The dip is the lowest clear local minimum from 390 to 750 nm, and its place is only rough.", "The lowest plasmon is taken as the first energy at which ε₁ rises through zero with an ε₂ under 2, or under 5 if that zero is sharp. The strongest peak of energy loss can lie far higher. Over 8 eV ε₁ often grazes zero, so the plasmon can be many eV wide, and another zero could have counted. Its energy hasn't been tested against measurement."], "values": {"unscreened_plasma_energy_of_free_electrons_eV": 4.07, "least_unscreened_plasma_energy_over_polarisations_eV": 3.02, "polarisation_of_plasmon_and_onset": "across c", "lowest_plasmon_eV": 12.5, "interband_onset_eV": null, "reflectance_percent": {"450 nm": 46, "550 nm": 53, "633 nm": 55, "650 nm": 54}, "permittivity_at_633_nm": {"ε1": 0.71, "ε2": 23}, "dip_in_reflectance": {"wavelength_nm": 400, "reflectance_percent": 44}, "interband_ε2": {"0.5 eV": 8.5, "0.75 eV": 4.3, "1 eV": 6.6, "1.25 eV": 17, "1.5 eV": 22, "2 eV": 22, "3 eV": 13, "5 eV": 5.3}, "colour_CIELAB": {"L*": 78, "a*": 1, "b*": 7, "C*": 7}, "sunlight_absorbed_by_an_opaque_piece_percent": 49, "daylight_through_a_10_nm_film_percent": 26, "width_of_hyperbolic_range_eV": 0.36, "absorption_of_a_small_sphere_in_water_um2_per_um3": {"400 to 700 nm": 16, "700 to 1350 nm": 6.9}, "mean_interband_ε2_from_800_to_2500_nm": 11}, "structure": {"cell": {"a": 4.479, "c": 11.551}, "sites": [["Sr", "2a", 0, 0, 0], ["Mg", "4b", 0, 0.5, 0.2454], ["Ga", "2a", 0, 0, 0.3903], ["Si", "2a", 0, 0, 0.6042]], "relaxed_in": "r²SCAN", "starting_structure": "a calculated one from the Open Quantum Materials Database"}, "ground_state": {"method": "r²SCAN", "program": "dft", "energy_above_hull_meV_per_atom": 0, "magnetic_order": "none"}, "notes_on_the_results": {"notes": ["The free electrons' plasma energy is 4.07 eV (4.5 across c and 3.0 along c). The plasmon is given for light polarised across c, where the crystal conducts best. That polarisation's ε₁ first rises through zero at 1.11 eV, but with an ε₂ of 5.4 that is too damped to count as a plasmon. The lowest zero that is sharp, or has little loss, is the plasmon at 12.50 eV.", "Up to 8 eV, the mean ε₂ of the transitions between bands has a local peak of 24 at 1.7 eV. For light polarised across c, the ε₂ of the transitions between bands is already over 1 at 0.3 eV, the lowest energy that is looked at, so no onset is given. A clear window, in which it stays under 1 just above the plasmon, is looked for only where the plasmon lies under 5 eV.", "At 633 nm, by axis, ε is 6.5 + 19i across c and −11 + 30i along c. Depending on the polarisation, it reflects 49% across c and 67% along c, a contrast of 18 points.", "Between 0.5 and 5 eV, a small sphere of it in water absorbs with its most prominent peak at 1.04 eV, where its cross-section for each volume is 14 μm² per μm³ and ε is −3.0 + 5.3i for the polarisation that absorbs most. By 5 eV that cross-section has risen further, to 100. The sphere's plasmon needs ε₁ near −3.5 and a small ε₂.", "From 0.63 eV to 0.99 eV the crystal is hyperbolic: ε₁ is negative for one polarisation and positive for another, and in both larger in size than ε₂. The loss matters least at 0.78 eV, where ε is −20 + 7.7i across c and 20 + 7.6i along c. Its lower end is set by the positive ε₁, and just beyond it ε is 8.2 + 9.1i along c. Its upper end is set by the negative ε₁, and just beyond it ε is −4.9 + 5.3i across c."]}, "run_times": {"this_property": ["r²SCAN single point with independent-particle optics (5 atoms, 512 k-points, 39 empty bands, k·p interpolation between the k-points): 2.9 min on 4 vCPUs (AMD EPYC)."]}}